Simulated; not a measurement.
{"formula": "Sr2Ni3CuSb4", "space_group": "P-4m2", "property": "Mössbauer parameters", "of": {"nucleus": "121Sb"}, "method": {"name": "r²SCAN", "program": "dft", "known_error": "In our tests its isomer shifts missed 16 measured ones by 0.5 mm/s on average, and its quadrupole couplings missed 83 measured ones of various elements, three of them Sb's, by 10% in the median."}, "notes": ["The parameters are for atoms at rest. Velocities are for the γ ray of 37.13 keV. The coupling is eQVzz, for the ground level's tabulated quadrupole moment Q of −543 mb (Stone, IAEA, INDC(NDS)-0833, 2021). A site's number counts its element's sites in the structure's order.", "The isomer shift is against InSb, from the density at the nucleus by a straight line that is fitted to the measured shifts of 16 sites. In our tests that line put InSb itself at +0.47 mm/s, and not at zero. How well it ranks similar crystals hasn't been tested.", "Spin–orbit coupling is left out, which can move the gradients at and beside Sb. In our tests it moved some heavy elements' by next to nothing, and Bi's in Bi₂Se₃ by over half."], "structure": {"cell": {"a": 4.509, "c": 10.326}, "sites": [["Sr", "2g", 0, 0.5, 0.2431], ["Ni", "1a", 0, 0, 0], ["Ni", "2g", 0, 0.5, 0.6205], ["Cu", "1b", 0.5, 0.5, 0], ["Sb", "1c", 0.5, 0.5, 0.5], ["Sb", "1d", 0, 0, 0.5], ["Sb", "2g", 0, 0.5, 0.8687]], "relaxed_in": "r²SCAN", "starting_structure": "a calculated one from the Alexandria database"}, "values": {"sites": {"Sb1": {"isomer_shift_mm_per_s": 0.03, "quadrupole_coupling_mm_per_s": 9.29, "Vzz_1e21_V_per_m2": -21.2, "asymmetry": 0, "Vzz_axis": "along c"}, "Sb2": {"isomer_shift_mm_per_s": -0.02, "quadrupole_coupling_mm_per_s": 9.23, "Vzz_1e21_V_per_m2": -21.0, "asymmetry": 0, "Vzz_axis": "along c"}, "Sb3": {"isomer_shift_mm_per_s": 1.7, "quadrupole_coupling_mm_per_s": 0.77, "Vzz_1e21_V_per_m2": -1.77, "asymmetry": 0.19, "Vzz_axis": "at right angles to c"}}, "mean_isomer_shift_mm_per_s": 0.86}, "ground_state": {"method": "r²SCAN", "program": "dft", "energy_above_hull_meV_per_atom": 25, "magnetic_order": "none"}, "notes_on_the_results": {"notes": ["By Löwdin's projections, Sb1's valence shell holds 1.61 s and 3.50 p electrons, of which the p orbital along the axis of Vzz holds 1.33 electrons, and the two across it 1.08 each on average; Sb2's valence shell holds 1.61 s and 3.49 p electrons, of which the p orbital along the axis of Vzz holds 1.33 electrons, and the two across it 1.08 each on average; Sb3's valence shell holds 1.53 s and 3.86 p electrons, of which the p orbital along the axis of Vzz holds 1.29 electrons, and the two across it 1.29 each on average. These counts move charge from anions to cations, so they compare only between sites with like neighbours, and to about 0.03 electron. In our tests such counts followed large changes of a gradient, but not always those of about 10%. In a few test crystals an s electron was worth about −19 mm/s of shift, and a p electron +1."]}, "run_times": {"this_property": ["r²SCAN single point with electric field gradients, 2 runs (10 atoms): 27 s (968 k-points) and 41 s (1,960 k-points) on 16 vCPUs (AMD EPYC).", "r²SCAN single point (10 atoms, 432 k-points): 51 s on 4 vCPUs (AMD EPYC).", "Together these used 22 vCPU-minutes."]}}